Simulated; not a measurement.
{"formula": "K4CrO4(NO3)2", "space_group": "P2_1/c", "property": "spin–orbit splittings at the band edges", "method": {"name": "r²SCAN with spin–orbit coupling", "program": "dft", "known_error": "In our tests on 11 semiconductors with no atom heavier than tellurium, r²SCAN's split-off energies were typically 5% under the measured ones (in Carrier and Wei, arXiv:cond-mat/0403409), while its gaps are usually too narrow, and its spin splittings have had only one test against measurement (Sakano et al., arXiv:1205.3005)."}, "notes": ["The bands, and so the gap, were made self-consistent with spin–orbit coupling, with no atom moved.", "The crystal has an inversion, which with time reversal keeps every level twofold, so no band's spins are split.", "Coordinates of k are in the reciprocal axes of the conventional cell.", "The remaining notes are on the crystal's structure and ground state.", "In a chromate or an alkali metal's vanadate, the gap in r²SCAN can be too wide, as four were by 15 to 23% in our tests."], "values": {"r²SCAN_gap_without_the_coupling_eV": 3.4, "r²SCAN_gap_with_the_coupling_eV": 3.4, "valence_top_at": "Γ", "conduction_bottom_at": "near k = (0.12, 0, 0.37)", "valence_spin_splitting_meV": 0, "valence_spin_splitting_coefficient_α_eV_Å": 0, "conduction_spin_splitting_meV": 0, "conduction_spin_splitting_coefficient_α_eV_Å": 0}, "structure": {"cell": {"a": 10.083, "b": 11.1, "c": 9.745, "beta": 106.08}, "sites": [["K", "4e", 0.0781, 0.1273, 0.1076], ["K", "4e", 0.0957, 0.6264, 0.1126], ["K", "4e", 0.358, 0.1227, 0.5344], ["K", "4e", 0.3623, 0.6164, 0.5318], ["Cr", "4e", 0.2052, 0.6158, 0.8089], ["N", "4e", 0.1488, 0.1285, 0.7969], ["N", "4e", 0.4946, 0.1427, 0.2292], ["O", "4e", 0.1407, 0.6172, 0.6347], ["O", "4e", 0.1406, 0.501, 0.8755], ["O", "4e", 0.1434, 0.2265, 0.8588], ["O", "4e", 0.1488, 0.1279, 0.6681], ["O", "4e", 0.1526, 0.0311, 0.8625], ["O", "4e", 0.1631, 0.7415, 0.875], ["O", "4e", 0.373, 0.6009, 0.846], ["O", "4e", 0.3927, 0.5881, 0.2304], ["O", "4e", 0.4191, 0.1278, 0.1034], ["O", "4e", 0.4561, 0.2129, 0.3109]], "relaxed_in": "r²SCAN", "starting_structure": "a measured one from the Crystallography Open Database"}, "ground_state": {"method": "r²SCAN", "program": "dft", "energy_above_hull_meV_per_atom": 0, "magnetic_order": "none"}, "notes_on_the_results": {"notes": ["Without the coupling, neither edge is a threefold level that lies clear of the other bands, so no split-off energy is given."]}, "run_times": {"this_property": ["r²SCAN+SOC single point with band energies (68 atoms, 8 k-points, with a search for the band edges over many further k-points): 2.0 min on 16 vCPUs (Intel Xeon)."]}}